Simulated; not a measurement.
{"formula": "FeNi7Rh2", "space_group": "P-1", "property": "band gap", "method": {"name": "HSE06, without phonons or spin–orbit coupling", "program": "dft", "known_error": "In our tests HSE06 closed several narrow gaps, of up to 0.3 eV, and an optical one of 0.75 eV. A zero can also be false where the real crystal has a lower symmetry."}, "notes": ["The remaining notes are on the crystal's structure and ground state.", "r²SCAN puts the magnetic metals Cr, Fe and Co too low in energy beside many of their compounds, so one that has been made can seem unstable, most of all where that element is among its competing phases.", "r²SCAN can give a metal moments that are too large, or that the real one lacks, and can choose the wrong order."], "caution": "The crystal's structure or ground state is in some doubt; see the notes after the results.", "structure": {"cell": {"a": 4.38, "b": 4.382, "c": 6.687, "alpha": 102.56, "beta": 108.71, "gamma": 99.9}, "sites": [["Fe", "1a", 0, 0, 0], ["Ni", "1g", 0, 0.5, 0.5], ["Ni", "2i", 0.1982, 0.5958, 0.1979], ["Ni", "2i", 0.3966, 0.6971, 0.8973], ["Ni", "2i", 0.4064, 0.2095, 0.3995], ["Rh", "2i", 0.2064, 0.1028, 0.7044]], "relaxed_in": "r²SCAN", "starting_structure": "a calculated one from the Alexandria database"}, "values": {"band_gap_eV": 0.0}, "ground_state": {"method": "r²SCAN", "program": "dft", "energy_above_hull_meV_per_atom": 16, "band_gap_eV": 0.0, "magnetic_order": "ferromagnetic"}, "notes_on_the_results": {"notes": ["Neither spin has a gap at the Fermi level in HSE06.", "The remaining notes are on the crystal's structure and ground state.", "The ground state leaves out spin–orbit coupling, which is strong on Rh, and can change or remove the moments, and with them the order and any gap."]}, "run_times": {"this_property": ["HSE06 single point with band energies (10 atoms, 144 k-points, bands at 10 k-points, spin-polarised): 99 s on 16 vCPUs (AMD EPYC).", "HSE06 single point (10 atoms, 144 k-points, spin-polarised): 84 s on 16 vCPUs (AMD EPYC).", "Together these used 49 vCPU-minutes."]}}